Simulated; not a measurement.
{"formula": "BaSrCu2S2F2", "space_group": "P4mm", "property": "electronic permittivity and Born charges", "method": {"name": "HSE06 perturbation theory, with the ions held, on the structure from r²SCAN", "program": "dft", "known_error": "In our tests of HSE06 on 19 crystals without moments, the electronic permittivity was typically 2% from the measured one, and at worst 35% too low."}, "notes": ["The indices and the reflectance, at normal incidence, hold well below the gap and above the vibrations, and the polarisability is by Clausius and Mossotti's relation. A single permittivity is a mean over directions, and the single index and the reflectance follow from the mean electronic permittivity. The principal indices are listed lowest first, and the birefringence is their spread.", "Tensors have x along a and y in the plane of a and b, and a Born tensor is that of the atom at its site's listed position, with a row for each direction of the field. An element's sites are numbered in the structure's order.", "The structure's stability wasn't tested in HSE06.", "The remaining notes are on the crystal's structure and ground state.", "r²SCAN puts Cu's and Ag's filled d levels too high, so such a compound's gap is typically 0.6 to 1.1 eV too narrow, and can close."], "values": {"electronic_permittivity": 4.61, "refractive_index": 2.15, "principal_refractive_indices": [1.954, 2.239, 2.239], "birefringence": 0.285, "reflectance_below_the_gap": 0.133, "electronic_polarisability_Å3_per_formula_unit": 18.6, "electronic_permittivity_tensor": [[5.01, 0, 0], [0, 5.01, 0], [0, 0, 3.82]], "born_charges_e": [{"site": "Ba", "mean": 2.89, "tensor": [[2.65, 0, 0], [0, 2.65, 0], [0, 0, 3.35]]}, {"site": "Sr", "mean": 2.82, "tensor": [[2.63, 0, 0], [0, 2.63, 0], [0, 0, 3.21]]}, {"site": "Cu", "mean": 0.8, "tensor": [[1.09, 0, 0], [0, 1.01, 0], [0, 0, 0.31]]}, {"site": "S1", "mean": -2.01, "tensor": [[-2.34, 0, 0], [0, -2.34, 0], [0, 0, -1.35]]}, {"site": "S2", "mean": -2.08, "tensor": [[-2.41, 0, 0], [0, -2.41, 0], [0, 0, -1.41]]}, {"site": "F", "mean": -1.61, "tensor": [[-1.38, 0, 0], [0, -1.25, 0], [0, 0, -2.21]]}]}, "structure": {"cell": {"a": 4.012, "c": 8.879}, "sites": [["Ba", "1a", 0, 0, 0], ["Sr", "1b", 0.5, 0.5, 0.3485], ["Cu", "2c", 0.5, 0, 0.6664], ["S", "1a", 0, 0, 0.5169], ["S", "1b", 0.5, 0.5, 0.8195], ["F", "2c", 0.5, 0, 0.1887]], "relaxed_in": "r²SCAN", "starting_structure": "a calculated one from the Open Quantum Materials Database"}, "ground_state": {"method": "r²SCAN", "program": "dft", "energy_above_hull_meV_per_atom": 8, "magnetic_order": "none"}, "run_times": {"this_property": ["HSE06 single point (8 atoms, 32 k-points): 15 s on 16 vCPUs (Intel Xeon).", "HSE06 DFPT permittivity and Born charges with their ground state (8 atoms, 32 k-points, further k-points of its own for the field's response): 1.9 min on 16 vCPUs (Intel Xeon).", "Together these used 34 vCPU-minutes."]}}